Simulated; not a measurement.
{"formula": "Ba2MgWO6", "space_group": "Fm-3m", "property": "the electronic and static permittivities, Born charges and optical vibrations at Γ", "method": {"name": "a repeat of the dielectric response, starting from the crystal as relaxed in r²SCAN", "program": "VASP 6.6.1", "run_in": "r²SCAN", "the_first_calculation_was_run_in": "r²SCAN", "as_run": ["VASP calculated the response to a field from finite fields, and the vibrations at Γ from displacements in r²SCAN, for the crystal as our DFT code relaxed it."], "by_quantity": ["birefringence: r²SCAN, of the electrons alone, at long wavelengths; in size", "refractive index: r²SCAN, of the electrons alone, at long wavelengths"], "the_first_calculation_in_general": "Perturbation theory gives the electronic permittivity and, except in most magnets, the Born charges. Where it can't take the ground state's functional, another stands in. Harmonic vibrations give the ions' part. Against measurements, r²SCAN's electronic permittivity was typically 5% off (HSE06's 2%), at worst 31% high or 66% low, and the top frequency 3%. Across 120 crystals, r²SCAN's static permittivity was typically 4% off below 20, and 21% above. Our DFT code gives the electrons' response and force constants. A repeat uses VASP. Our own scripts take slopes where runs give only forces or Berry phases, impose symmetry and sum rules, find the modes, and apply Gonze and Lee's formulas.", "caveats": ["VASP's response to a field is on a fixed k-mesh, and unlike our DFT code's has no test of its own error."]}, "notes": ["VASP calculated the response to a field from finite fields, and the vibrations at Γ from displacements in r²SCAN, for the crystal as our DFT code relaxed it.", "VASP's response to a field is on a fixed k-mesh, and unlike our DFT code's has no test of its own error. We set its finite fields up to 2.5 times as strong as those from which VASP warns of tunnelling."], "values": {"electronic_permittivity": 4.19, "static_permittivity": 20.2, "refractive_index": 2.047, "birefringence": 0, "lowest_optical_vibration_at_Γ_in_cm⁻¹": 123, "highest_vibration_at_Γ_without_the_longitudinal_shift_in_cm⁻¹": 815, "highest_vibration_at_Γ_with_the_longitudinal_shift_in_cm⁻¹": 815}, "structure": {"cell": {"a": 8.113}, "sites": [["Ba", "8c", 0.25, 0.25, 0.25], ["Mg", "4a", 0, 0, 0], ["W", "4b", 0.5, 0.5, 0.5], ["O", "24e", 0.262, 0, 0]], "relaxed_in": "r²SCAN", "starting_structure": "a measured one from the Crystallography Open Database"}, "notes_on_the_results": {"notes": ["Electronic permittivity ε∞, with the ions held: 4.19. Well below the gap and above the vibrations, the mean gives a refractive index of 2.047.", "Born charges in e, as means over directions: Ba +2.78, Mg +2.87, W +6.47, O −2.48 (principal values −3.65, −1.90 and −1.90).", "Static permittivity, with the ions free and the cell held: 20.2. Of the 16.0 that the ions add to the mean, 8.57 comes from the vibration at 287 cm⁻¹ (kinetic energy 55% Mg and 39% O) and 5.78 from that at 137 cm⁻¹ (52% Ba, 29% W and 17% O). The polar vibrations' mean frequency, weighted by what each adds and taken over inverse squares, is 195 cm⁻¹.", "Optical vibrations at Γ, without the longitudinal shift, in cm⁻¹: 123 (×3), 137* (×3), 145 (×3), 272 (×3), 287* (×3), 327* (×3), 441 (×3), 560 (×2), 598* (×3), 815. Those marked * are infrared-active. The lowest one's kinetic energy is 100% Ba, and the highest one's 100% O. With the field that a long polar wave brings, the polar vibrations reach 707 cm⁻¹ at most, so the highest frequency is still the 815 of one that isn't polar."]}, "run_times": {"this_calculation": ["VASP, r²SCAN finite-field permittivity and Born charges with their ground state (10 atoms, 4×4×4 k-mesh): 28 min on 16 vCPUs (AMD EPYC).", "VASP, r²SCAN forces in one displaced cell for Γ phonons, 10 runs (10 atoms, 4×4×4 k-mesh): 38 to 69 s each on 16 vCPUs, summing to 9.4 min.", "Together these used 10 vCPU-hours."]}}